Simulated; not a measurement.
{"formula": "Ba(PF6)2", "space_group": "P-4m2", "property": "Raman spectrum", "method": {"name": "harmonic modes at Γ, from force constants by displacements in r²SCAN+rVV10, and Born charges and Raman tensors by perturbation theory in r²SCAN, with Placzek's formula for a powder's areas at 532 nm and 300 K, off resonance", "program": "The DFT code, with our own scripts for the modes, their symmetries and their areas", "known_error": "In our tests on 40 insulators, half of 110 measured Raman lines were met within 1.4%, and nine in ten within 7%; the line of largest area was the one that is measured strongest in 8 of 10 crystals (whose spectra we took from memory), and no efficiency was set against a measured one."}, "notes": ["Strongest means of largest area. Widths aren't calculated, and a narrow line may stand taller.", "Only a few kinds of bond are examined in naming a mode's motion, so it may also stretch others.", "Stability away from Γ wasn't calculated.", "The remaining notes are on the crystal's structure and ground state.", "The gap of a halide in r²SCAN+rVV10 is typically 25 to 35% too narrow, by our tests."], "caution": "The crystal's structure or ground state is in some doubt; see the notes after the results.", "structure": {"cell": {"a": 5.858, "c": 6.434}, "sites": [["Ba", "1a", 0, 0, 0], ["P", "2g", 0, 0.5, 0.2886], ["F", "2g", 0, 0.5, 0.0287], ["F", "2g", 0, 0.5, 0.5317], ["F", "8l", 0.1943, 0.3035, 0.278]], "relaxed_in": "r²SCAN+rVV10", "starting_structure": "a calculated one, made by putting other elements into a structure from the Materials Project or the Crystallography Open Database and relaxing it with the learned potential PET-OMat"}, "values": {"lines_allowed_by_symmetry": 27, "strongest_line_cm-1": 713, "strongest_line_percent_of_area": 54, "strongest_line_efficiency_1e-9_per_cm_per_sr": 23, "total_efficiency_1e-9_per_cm_per_sr": 43, "lines": [{"frequency_cm-1": 56, "symmetry": "E", "area_percent_of_strongest": 9, "kinetic_energy_and_motion": "F 73%, Ba 19%"}, {"frequency_cm-1": 76, "symmetry": "E", "area_percent_of_strongest": "<1", "kinetic_energy_and_motion": "F 91%; turns PF₆ groups"}, {"frequency_cm-1": 95, "symmetry": "B1", "area_percent_of_strongest": 2, "kinetic_energy_and_motion": "F 100%; turns PF₆ groups"}, {"frequency_cm-1": 99, "symmetry": "E", "area_percent_of_strongest": "<1", "kinetic_energy_and_motion": "F 85%; turns PF₆ groups"}, {"frequency_cm-1": 101, "symmetry": "A1", "area_percent_of_strongest": 7, "kinetic_energy_and_motion": "F 77%, P 23%; shifts PF₆ groups"}, {"frequency_cm-1": 127, "symmetry": "B2", "area_percent_of_strongest": 4, "kinetic_energy_and_motion": "Ba 68%, F 25%"}, {"frequency_cm-1": 129, "symmetry": "E", "area_percent_of_strongest": 8, "kinetic_energy_and_motion": "F 55%, Ba 37%"}, {"frequency_cm-1": 301, "symmetry": "E", "area_percent_of_strongest": "<1", "kinetic_energy_and_motion": "F 100%; bends PF₆ groups"}, {"frequency_cm-1": 323, "symmetry": "B1", "area_percent_of_strongest": "<1", "kinetic_energy_and_motion": "F 100%; bends PF₆ groups"}, {"frequency_cm-1": 324, "symmetry": "E", "area_percent_of_strongest": "<1", "kinetic_energy_and_motion": "F 100%; bends PF₆ groups"}, {"frequency_cm-1": 463, "symmetry": "E", "area_percent_of_strongest": 2, "kinetic_energy_and_motion": "F 100%; bends PF₆ groups"}, {"frequency_cm-1": 467, "symmetry": "B2", "area_percent_of_strongest": 7, "kinetic_energy_and_motion": "F 99%; bends PF₆ groups"}, {"frequency_cm-1": 471, "symmetry": "A1", "area_percent_of_strongest": "<1", "kinetic_energy_and_motion": "F 99%; bends PF₆ groups"}, {"frequency_cm-1": 472, "symmetry": "E", "area_percent_of_strongest": 19, "kinetic_energy_and_motion": "F 100%; bends PF₆ groups"}, {"frequency_cm-1": 526, "symmetry": "A1", "area_percent_of_strongest": 5, "kinetic_energy_and_motion": "F 99%; stretches P–F antisymmetrically"}, {"frequency_cm-1": 542, "symmetry": "E", "area_percent_of_strongest": "<1", "kinetic_energy_and_motion": "F 84%, P 16%; bends PF₆ groups"}, {"frequency_cm-1": 546, "symmetry": "B2", "area_percent_of_strongest": "<1", "kinetic_energy_and_motion": "F 83%, P 17%; bends PF₆ groups"}, {"frequency_cm-1": 550, "symmetry": "B2", "area_percent_of_strongest": 1, "kinetic_energy_and_motion": "F 92%; stretches P–F antisymmetrically"}, {"frequency_cm-1": 555, "symmetry": "E", "area_percent_of_strongest": 1, "kinetic_energy_and_motion": "F 80%, P 19%; bends PF₆ groups"}, {"frequency_cm-1": 555, "symmetry": "A1", "area_percent_of_strongest": "<1", "kinetic_energy_and_motion": "F 81%, P 19%; bends PF₆ groups"}, {"frequency_cm-1": 560, "symmetry": "B1", "area_percent_of_strongest": 6, "kinetic_energy_and_motion": "F 100%; stretches P–F antisymmetrically"}, {"frequency_cm-1": 710, "symmetry": "B2", "area_percent_of_strongest": "<1", "kinetic_energy_and_motion": "F 96%; stretches P–F symmetrically"}, {"frequency_cm-1": 713, "symmetry": "A1", "area_percent_of_strongest": 100, "kinetic_energy_and_motion": "F 95%; stretches P–F symmetrically"}, {"frequency_cm-1": 802, "symmetry": "E", "area_percent_of_strongest": 1, "kinetic_energy_and_motion": "P 59%, F 41%; stretches P–F antisymmetrically"}, {"frequency_cm-1": 832, "symmetry": "E", "area_percent_of_strongest": "<1", "kinetic_energy_and_motion": "P 62%, F 38%; stretches P–F antisymmetrically"}, {"frequency_cm-1": 880, "symmetry": "B2", "area_percent_of_strongest": "<1", "kinetic_energy_and_motion": "F 51%, P 49%; stretches P–F antisymmetrically"}, {"frequency_cm-1": 886, "symmetry": "A1", "area_percent_of_strongest": 10, "kinetic_energy_and_motion": "P 52%, F 48%; stretches P–F antisymmetrically"}], "optical_modes_by_where_symmetry_allows_them": {"Raman": "6A1 + 3B1", "Raman and infrared": "6B2 + 12E", "neither Raman nor infrared": "3A2"}, "mean_electronic_permittivity": 1.83}, "ground_state": {"method": "r²SCAN+rVV10", "program": "dft", "energy_above_hull_meV_per_atom": 17, "magnetic_order": "none"}, "notes_on_the_results": {"notes": ["In the vibration at 713 cm⁻¹, with the largest move of an atom taken as 0.1 Å, the first-order changes of length include +0.01 to +0.14 Å for P–F (1.56 to 1.67 Å long, and changing most at 1.67) and −0.02 to −0.01 Å for Ba–F (2.77 to 2.93 Å long, and changing most at 2.77).", "For the three strongest lines, the sites with at least 15% of the kinetic energy are: F3 (73%) and F1 (17%) in the A1 line at 713 cm⁻¹; F3 (51%), F2 (26%) and F1 (23%) in the E line at 472 cm⁻¹; P (52%) and F2 (46%) in the A1 line at 886 cm⁻¹. An element's sites are numbered in the structure's order.", "Polar modes are given at their transverse frequencies, with only the Raman area that is scattered within about 15 cm⁻¹ of those. Their longitudinal and oblique waves scatter at other frequencies, up to 952 cm⁻¹, and are left out of the lines, the total and the shares.", "The remaining notes are on the crystal's structure and ground state.", "The crystal's relaxation moved far from the starting structure.", "The crystal lies 17 meV per atom above another structure of this formula, one built by analogy with a form of BaSb₂F₁₂, in space group P1."]}, "run_times": {"this_property": ["r²SCAN+rVV10 finite-difference Γ-point phonons with their ground state (15 atoms, 48 k-points): 36 s on 16 vCPUs (AMD EPYC).", "r²SCAN DFPT permittivity and Born charges with their ground state (15 atoms, 48 k-points, further k-points of its own for the field's response): 11 s on 16 vCPUs (AMD EPYC).", "r²SCAN DFPT Raman tensors and χ⁽²⁾ with their ground state (15 atoms, 3×3×3 k-mesh, further k-points of its own for the field's response): 16 s on 16 vCPUs (AMD EPYC).", "Together these used 17 vCPU-minutes."]}}